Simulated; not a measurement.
{"formula": "Na3Mg2RhO6", "space_group": "C2/m", "property": "Bader charges", "method": {"name": "r²SCAN, with Bader's analysis of the density", "program": "our DFT code", "known_error": "In our tests on over 100 crystals, our DFT code's and VASP's mean charges of an element differed by 0.01 e in the median, and by about 0.3 e at most, in perchlorates, where our DFT code's match a calculation with all the electrons."}, "notes": ["Sites are numbered by element in the order of the structure's list, and are given only where an element's atoms differ by 0.05 e or more.", "A Bader charge is not an oxidation state: in a salt it's usually smaller, and in an alloy it also counts how the atoms share the space.", "Our own script averages the atoms' charges, and gives any maximum of the density on a bond between two like atoms of a non-metal or metalloid to those atoms.", "The remaining notes are on the crystal's structure and ground state.", "r²SCAN can choose the wrong magnetic order, or give one to a crystal that really has none."], "caution": "The crystal's structure or ground state is in some doubt; see the notes after the results.", "structure": {"cell": {"a": 5.24, "b": 9.146, "c": 5.587, "beta": 108.26}, "sites": [["Na", "2a", 0, 0, 0], ["Na", "4g", 0, 0.3303, 0], ["Mg", "4h", 0, 0.1686, 0.5], ["Rh", "2d", 0, 0.5, 0.5], ["O", "4i", 0.254, 0, 0.7], ["O", "8j", 0.2276, 0.3401, 0.7051]], "relaxed_in": "r²SCAN", "starting_structure": "a calculated one from the Alexandria database"}, "values": {"mean_charges_e": {"Na": 0.86, "Mg": 1.74, "Rh": 1.76, "O": -1.31}, "charges_of_unlike_sites_e": {"O1": -1.27, "O2": -1.32}, "mean_basin_volumes_Å3": {"Na": 7.6, "Mg": 4.6, "Rh": 10.4, "O": 14.1}}, "ground_state": {"method": "r²SCAN", "program": "our DFT code", "energy_above_hull_meV_per_atom": 0, "magnetic_order": "antiferromagnetic", "kind_of_order_is_decided_in_this_method": false}, "notes_on_the_results": {"notes": ["The remaining notes are on the crystal's structure and ground state.", "The magnetic order is undecided, since the lowest states are too close to rank with confidence.", "Without a U, the gap in r²SCAN of a compound with moments on an open d shell can be several times too narrow.", "The ground state leaves out spin–orbit coupling, which is strong on Rh, and can change or remove the moments, and with them the order and any gap."]}, "run_times": {"this_property": ["Our DFT code, r²SCAN single point with Bader charges (24 atoms, 400 k-points, spin-polarised): 85 s on 16 vCPUs (Intel Xeon)."]}}